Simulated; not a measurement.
{"series": "Capture at the levels of Cd_Ga–Mg_Ga in wurtzite GaN", "what_changes": "the charge", "about": "These values are gathered from the members' own records, and the series may have further members that aren't given here. A pair of members is compared in the methods that have both. The methods disagree on it if two put it in opposite orders, each by more than any stated margin, and it's otherwise too close to tell if one is within that margin. Signs are counted likewise. A percentage is null where the mean size is within the margin. Agreement between methods doesn't show that they're right.", "quantities": [{"quantity": "the level above the valence band, in eV", "methods_and_checks": ["DFT, in supercells of 120 to 224 sites, with the screened hybrid HSE06, r²SCAN with 1/ε∞ of exact exchange (DD-r²SCAN), the middle-range hybrid HISS and plain r²SCAN. Each has its own band edges and its own curves, along the line between the two charges' minima. A small v is a vacancy. HSE06's levels passed their lab check, missing 55 measured ones, mostly in Si, Ge and GaN, by 0.13 eV on average (10% of the gap), while HISS's and r²SCAN's failed it. HSE06's differences within a host missed by 0.14 eV, nearly their own mean size, its only three in oxides were about 0.4 eV too shallow, and no gate oxide or silicon nitride was checked."], "members": [{"member": "(0/-1)", "HSE06": 0.36, "DD-r²SCAN": 0.59, "HISS": 0.59, "r²SCAN": 0.2}, {"member": "(-1/-2)", "note": "Its own record has further notes.", "HSE06": 1.13, "DD-r²SCAN": 1.41, "HISS": 1.49, "r²SCAN": 0.76}], "agreement": {"margin": 0.03, "all methods": {"on_each_member's_sign": {"disagree": 0}, "on_each_pair's_order": {"disagree": 0}}, "DD-r²SCAN against HSE06": {"on_each_member's_sign": {"disagree": 0}, "on_each_pair's_order": {"disagree": 0}, "mean_difference": 0.255, "mean_absolute_difference_as_percent_of_the_mean_size": 34.2, "mean_absolute_difference_in_changes_between_members_as_percent_of_their_mean_size": 6.5}, "HISS against HSE06": {"on_each_member's_sign": {"disagree": 0}, "on_each_pair's_order": {"disagree": 0}, "mean_difference": 0.295, "mean_absolute_difference_as_percent_of_the_mean_size": 39.6, "mean_absolute_difference_in_changes_between_members_as_percent_of_their_mean_size": 16.9}, "r²SCAN against HSE06": {"on_each_member's_sign": {"disagree": 0}, "on_each_pair's_order": {"disagree": 0}, "mean_difference": -0.265, "mean_absolute_difference_as_percent_of_the_mean_size": 35.6, "mean_absolute_difference_in_changes_between_members_as_percent_of_their_mean_size": 27.3}}}, {"quantity": "the mean of the two charges' relaxation energies, in eV", "methods_and_checks": ["DFT, in supercells of 120 to 224 sites, with the screened hybrid HSE06, r²SCAN with 1/ε∞ of exact exchange (DD-r²SCAN), the middle-range hybrid HISS and plain r²SCAN. Each has its own band edges and its own curves, along the line between the two charges' minima. A small v is a vacancy. These missed their lab check: 20 in HSE06, mostly in GaN, were too large by 0.17 eV on average (53% of their mean), as an offset and not a factor, though changes within a host were good to 28%."], "members": [{"member": "(0/-1)", "note": "HSE06's and DD-r²SCAN's rest on an extended curve.", "HSE06": 0.32, "DD-r²SCAN": 0.38, "HISS": 0.53, "r²SCAN": 0.17}, {"member": "(-1/-2)", "note": "Its own record has further notes.", "HSE06": 0.47, "DD-r²SCAN": 0.51, "r²SCAN": 0.31}]}, {"quantity": "the classical barrier to capturing a hole, in eV, where the level is in the gap and the curves give one under 2.5", "methods_and_checks": ["DFT, in supercells of 120 to 224 sites, with the screened hybrid HSE06, r²SCAN with 1/ε∞ of exact exchange (DD-r²SCAN), the middle-range hybrid HISS and plain r²SCAN. Each has its own band edges and its own curves, along the line between the two charges' minima. A small v is a vacancy. These missed their lab check: half of 16 in HSE06 were 0.12 to 2.3 eV where the measured activation energy is under 0.09, so a high one doesn't show that the real capture is slow."], "members": [{"member": "(0/-1)", "note": "HSE06's, DD-r²SCAN's, HISS's and r²SCAN's rest on an extended curve.", "HSE06": 0.01, "DD-r²SCAN": 0.08, "HISS": 0.01, "r²SCAN": 0.0}, {"member": "(-1/-2)", "note": "Its own record has further notes. HSE06's, DD-r²SCAN's, HISS's and r²SCAN's rest on an extended curve."}]}]}